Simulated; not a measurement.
{"series": "on several surfaces: first HF dissociates at a bond to H; and in this step the two parts join again and leave", "what_changes": "the surface", "about": "These values are gathered from the members' own records, and the series may have further members that aren't given here. A pair of members is compared in the methods that have both. The methods disagree on it if two put it in opposite orders, each by more than any stated margin, and it's otherwise too close to tell if one is within that margin. Signs are counted likewise. A percentage is null where the mean size is within the margin. Agreement between methods doesn't show that they're right.", "quantities": [{"quantity": "the barrier from the lowest earlier minimum on the surface to the saddle, in eV", "methods_and_checks": [{"for": ["bare Al(111)", "bare Cu(111)", "bare Ir(111)", "bare Mo(110)", "bare Pt(111)", "bare Ru(0001)", "bare Ta(110)", "bare W(110)"], "about": "Plane-wave PAW DFT on slabs in the DFT code, with no zero-point terms. A learned potential proposed the structures, r²SCAN+rVV10 converged them, and any other method is a single point on those. Too few measurements were found to check this sort of step. Against the barrier to H₂'s desorption from Cu(111), derived from experiments, r²SCAN+rVV10 was 0.10 eV too high (11% of its size). On the same structures the error was 0.01 eV (1%) in rev-vdW-DF2, 0.01 eV (1%) in RPBE. RPBE has no dispersion term, so can put a state that dispersion binds, as it does a large adsorbed molecule, far too high. The methods' agreement is therefore also counted without it."}, {"for": ["bare Co(0001)", "bare Rh(111)"], "about": "Plane-wave PAW DFT on slabs in the DFT code, with no zero-point terms. A learned potential proposed the structures, r²SCAN+rVV10 converged them, and any other method is a single point on those. Too few measurements were found to check this sort of step. Against the barrier to H₂'s desorption from Cu(111), derived from experiments, r²SCAN+rVV10 was 0.10 eV too high (11% of its size). On the same structures the error was 0.01 eV (1%) in rev-vdW-DF2, 0.01 eV (1%) in RPBE. The methods' agreement is therefore also counted without them."}], "members": [{"member": "bare Al(111)", "r²SCAN+rVV10": 1.34, "rev-vdW-DF2": 1.3, "RPBE": 1.23}, {"member": "bare Co(0001)", "r²SCAN+rVV10": 1.78, "rev-vdW-DF2": 1.24, "RPBE": 1.14}, {"member": "bare Cu(111)", "r²SCAN+rVV10": 1.32, "rev-vdW-DF2": 1.05, "RPBE": 0.96}, {"member": "bare Ir(111)", "r²SCAN+rVV10": 0.61, "rev-vdW-DF2": 0.53, "RPBE": 0.55}, {"member": "bare Mo(110)", "r²SCAN+rVV10": 2.0, "rev-vdW-DF2": 1.79, "RPBE": 1.62}, {"member": "bare Pt(111)", "note": "Its own record lists a doubt.", "r²SCAN+rVV10": 0.36, "rev-vdW-DF2": 0.25}, {"member": "bare Rh(111)", "note": "Its own record lists a doubt.", "r²SCAN+rVV10": 0.96, "rev-vdW-DF2": 0.76, "RPBE": 0.65}, {"member": "bare Ru(0001)", "r²SCAN+rVV10": 1.3, "rev-vdW-DF2": 1.14, "RPBE": 1.05}, {"member": "bare Ta(110)", "r²SCAN+rVV10": 2.95, "rev-vdW-DF2": 2.59, "RPBE": 2.39}, {"member": "bare W(110)", "r²SCAN+rVV10": 1.86, "rev-vdW-DF2": 1.67, "RPBE": 1.55}]}, {"quantity": "the largest rise on the whole way from the reactants to the products, any desorption included, in eV", "methods_and_checks": [{"for": ["bare Al(111)", "bare Cu(111)", "bare Ir(111)", "bare Mo(110)", "bare Pt(111)", "bare Ru(0001)", "bare Ta(110)", "bare W(110)"], "about": "Plane-wave PAW DFT on slabs in the DFT code, with no zero-point terms. A learned potential proposed the structures, r²SCAN+rVV10 converged them, and any other method is a single point on those. Too few measurements were found to check this sort of step. Against the barrier to H₂'s desorption from Cu(111), derived from experiments, r²SCAN+rVV10 was 0.10 eV too high (11% of its size). On the same structures the error was 0.01 eV (1%) in rev-vdW-DF2, 0.01 eV (1%) in RPBE. RPBE has no dispersion term, so can put a state that dispersion binds, as it does a large adsorbed molecule, far too high. The methods' agreement is therefore also counted without it."}, {"for": ["bare Co(0001)", "bare Rh(111)"], "about": "Plane-wave PAW DFT on slabs in the DFT code, with no zero-point terms. A learned potential proposed the structures, r²SCAN+rVV10 converged them, and any other method is a single point on those. Too few measurements were found to check this sort of step. Against the barrier to H₂'s desorption from Cu(111), derived from experiments, r²SCAN+rVV10 was 0.10 eV too high (11% of its size). On the same structures the error was 0.01 eV (1%) in rev-vdW-DF2, 0.01 eV (1%) in RPBE. The methods' agreement is therefore also counted without them."}], "members": [{"member": "bare Al(111)", "r²SCAN+rVV10": 1.34, "rev-vdW-DF2": 1.3, "RPBE": 1.23}, {"member": "bare Co(0001)", "r²SCAN+rVV10": 1.78, "rev-vdW-DF2": 1.24, "RPBE": 1.14}, {"member": "bare Cu(111)", "r²SCAN+rVV10": 1.32, "rev-vdW-DF2": 1.05, "RPBE": 0.96}, {"member": "bare Ir(111)", "r²SCAN+rVV10": 0.61, "rev-vdW-DF2": 0.53, "RPBE": 0.55}, {"member": "bare Mo(110)", "r²SCAN+rVV10": 2.3, "rev-vdW-DF2": 2.0, "RPBE": 1.62}, {"member": "bare Pt(111)", "note": "Its own record lists a doubt.", "r²SCAN+rVV10": 0.36, "rev-vdW-DF2": 0.25}, {"member": "bare Rh(111)", "note": "Its own record lists a doubt.", "r²SCAN+rVV10": 0.96, "rev-vdW-DF2": 0.76, "RPBE": 0.65}, {"member": "bare Ru(0001)", "r²SCAN+rVV10": 1.3, "rev-vdW-DF2": 1.14, "RPBE": 1.05}, {"member": "bare Ta(110)", "r²SCAN+rVV10": 3.36, "rev-vdW-DF2": 2.86, "RPBE": 2.39}, {"member": "bare W(110)", "r²SCAN+rVV10": 2.19, "rev-vdW-DF2": 1.89, "RPBE": 1.55}]}, {"quantity": "the reaction energy, in eV", "methods_and_checks": [{"for": ["bare Al(111)", "bare Cu(111)", "bare Ir(111)", "bare Mo(110)", "bare Pt(111)", "bare Ru(0001)", "bare Ta(110)", "bare W(110)"], "about": "Plane-wave PAW DFT on slabs in the DFT code, with no zero-point terms. A learned potential proposed the structures, r²SCAN+rVV10 converged them, and any other method is a single point on those. Too few measurements were found to check this sort of step. Against the barrier to H₂'s desorption from Cu(111), derived from experiments, r²SCAN+rVV10 was 0.10 eV too high (11% of its size). On the same structures the error was 0.01 eV (1%) in rev-vdW-DF2, 0.01 eV (1%) in RPBE. RPBE has no dispersion term, so can put a state that dispersion binds, as it does a large adsorbed molecule, far too high. The methods' agreement is therefore also counted without it."}, {"for": ["bare Co(0001)", "bare Rh(111)"], "about": "Plane-wave PAW DFT on slabs in the DFT code, with no zero-point terms. A learned potential proposed the structures, r²SCAN+rVV10 converged them, and any other method is a single point on those. Too few measurements were found to check this sort of step. Against the barrier to H₂'s desorption from Cu(111), derived from experiments, r²SCAN+rVV10 was 0.10 eV too high (11% of its size). On the same structures the error was 0.01 eV (1%) in rev-vdW-DF2, 0.01 eV (1%) in RPBE. The methods' agreement is therefore also counted without them."}], "members": [{"member": "bare Al(111)", "r²SCAN+rVV10": 1.27, "rev-vdW-DF2": 1.21, "RPBE": 0.83}, {"member": "bare Co(0001)", "r²SCAN+rVV10": 1.5, "rev-vdW-DF2": 0.92, "RPBE": 0.43}, {"member": "bare Cu(111)", "r²SCAN+rVV10": 0.74, "rev-vdW-DF2": 0.31, "RPBE": -0.17}, {"member": "bare Ir(111)", "rev-vdW-DF2": 0.07, "RPBE": -0.33}, {"member": "bare Mo(110)", "r²SCAN+rVV10": 2.3, "rev-vdW-DF2": 2.0, "RPBE": 1.49}, {"member": "bare Pt(111)", "note": "Its own record lists a doubt.", "r²SCAN+rVV10": -0.14, "rev-vdW-DF2": -0.38, "RPBE": -0.75}, {"member": "bare Rh(111)", "note": "Its own record lists a doubt.", "r²SCAN+rVV10": 0.68, "rev-vdW-DF2": 0.37, "RPBE": -0.13}, {"member": "bare Ru(0001)", "r²SCAN+rVV10": 1.25, "rev-vdW-DF2": 0.99, "RPBE": 0.5}, {"member": "bare Ta(110)", "r²SCAN+rVV10": 3.36, "rev-vdW-DF2": 2.86, "RPBE": 2.39}, {"member": "bare W(110)", "r²SCAN+rVV10": 2.19, "rev-vdW-DF2": 1.89, "RPBE": 1.43}]}]}